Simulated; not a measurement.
{"formula": "CuMnBr5", "space_group": "C2/c", "property": "relaxed structure and formation energy", "method": {"name": "r²SCAN+U+rVV10 (U = 3 eV on Cu and 1.7 eV on Mn)", "program": "dft", "known_error": "On oxides, oxysalts and halides of mono- and divalent Cu in our tests, each left out of the fit of its elements' energies, it missed measured formation enthalpies by 0.02 eV per atom on average. Its competing phases and elements may have used any of our builds. Put on one zero, their energies agreed within 0.13 meV per atom in nine of ten, but about one magnetic run in fifty ended in another state."}, "notes": ["A learned potential took the relaxation's first steps, and DFT finished it. No distortion of lower symmetry was looked for, except any that an order of spins or orbitals brings, so the crystal may be unstable against one.", "The hull is built from a list of measured and predicted phases of these elements, in the same method. Most of those were relaxed by a learned potential and then loosely by DFT, which in a few left the potential's cell as it was.", "The energies of the metals with a U, and of O₂, F₂ and Cl₂, each have a shift that is fitted to measured formation enthalpies.", "The states at the Fermi level are averaged over about 0.1 eV.", "A label such as Br1 counts that element's sites, in the structure's order.", "The formation energy is relative to Cu's fitted energy, Mn's fitted energy and solid Br₂.", "Our list of phases has no other structure of this formula, so none was compared.", "r²SCAN+U+rVV10 can choose the wrong magnetic order, or give one to a crystal that really has none."], "caution": "Some of these results are doubtful; see the notes after them.", "structure": {"cell": {"a": 6.988, "b": 12.179, "c": 9.424, "beta": 110.04}, "sites": [["Cu", "4e", 0, 0.2281, 0.25], ["Mn", "4c", 0.25, 0.25, 0], ["Br", "4e", 0, 0.8389, 0.25], ["Br", "8f", 0.0376, 0.3587, 0.4461], ["Br", "8f", 0.1716, 0.0958, 0.1443]], "relaxed_in": "r²SCAN+U+rVV10 (U = 3 eV on Cu and 1.7 eV on Mn)", "before_relaxation": {"source": "a calculated one from the Alexandria database", "space_group": "C2/c", "cell": {"a": 7.244, "b": 13.29, "c": 9.361, "beta": 108.44}, "sites": [["Cu", "4e", 0, 0.2243, 0.25], ["Mn", "4c", 0.25, 0.25, 0], ["Br", "4e", 0, 0.8242, 0.25], ["Br", "8f", 0.0073, 0.3484, 0.4461], ["Br", "8f", 0.1732, 0.1066, 0.1372]]}}, "values": {"formation_energy_eV_per_atom": -0.643, "energy_above_hull_meV_per_atom": 90, "band_gap_eV": 0.0, "states_at_fermi_level_per_eV_per_atom": 0.33, "unenhanced_sommerfeld_coefficient_mJ_per_K2_per_mol_of_atoms": 0.77, "density_g_per_cm3": 4.57, "volume_Å3_per_atom": 26.91, "magnetic_order": "ferrimagnetic", "kind_of_order_is_decided_in_this_method": true, "net_moment_μB_per_formula_unit": 3.0, "dimensions_of_bonding": 2, "is_polar": false, "nearest_neighbours_Å": {"Cu–Br": 2.38, "Mn–Br": 2.49}, "neighbours": {"Cu": "4 Br (2 at 2.38 and 2 at 2.42 Å) [CuBr₄, with angles of 94, 96 and 146°]", "Mn": "6 Br (2 at 2.49, 2 at 2.60 and 2 at 2.64 Å) [MnBr₆ octahedron, angles 86 to 94°]", "Br1": "2 Mn at 2.64 Å (132° apart)", "Br2": "1 Cu at 2.38 Å and 1 Mn at 2.60 Å (Cu–Br–Mn 86°)", "Br3": "1 Cu at 2.42 Å and 1 Mn at 2.49 Å (Cu–Br–Mn 87°)"}, "shortest_distances_of_other_pairs_Å": {"Cu–Mn": 3.39}, "lowest_mixture_of_other_formulas": [{"formula": "CuBr2", "space_group": "C2/m", "share_of_atoms": 0.429, "formation_energy_eV_per_atom": -0.451, "structure_is_from": "the Materials Project"}, {"formula": "MnBr2", "space_group": "P-3m1", "share_of_atoms": 0.429, "formation_energy_eV_per_atom": -1.259, "structure_is_from": "the Materials Project"}, {"formula": "Br2", "share_of_atoms": 0.143}], "energy_above_that_mixture_meV_per_atom": 90}, "notes_on_the_results": {"notes": ["Through its 4 Br, Cu shares edges with 2 Mn. Through its 6 Br, Mn shares edges with 2 Cu, and corners with 2 Mn (Mn–Br–Mn 132°).", "The strongest bonds, judged by their lengths, form layers, and the shortest contact between those is Br–Br at 3.61 Å.", "Occupations of the d shells' natural orbitals, out of 1 for each spin, with U = 3 eV on Cu and 1.7 eV on Mn: Cu, majority 1.00 × 5 and minority 1.00 × 3, 0.99, 0.57; Mn, majority 1.00 × 3, 0.96, 0.80 and minority 0.20, 0.15, 0.05, 0.04 × 2.", "The electrons with a U may settle in several states, and this is the lowest that a search found in this cell.", "The crystal comes out as a metal with its U, which suits insulators: a U favours moments, and an order of charges or orbitals that would open a gap can be missed."]}, "run_times": {"relaxation_and_ground_state": ["The learned potential PET-OMat, first guess at the structure, which DFT may not use (14 atoms): 12 s on 4 vCPUs (AMD EPYC).", "r²SCAN+U+rVV10 single point, 4 runs (14 atoms, spin-polarised): from 14 s (18 k-points, light settings) to 27 s (24 k-points) on 4 vCPUs, summing to 83 s.", "r²SCAN+U+rVV10 single point, 20 runs (spin-polarised, light settings): from 9 s (14 atoms, 45 k-points) to 34 s (28 atoms, 40 k-points) on 16 vCPUs, summing to 6.7 min.", "r²SCAN+U+rVV10 search for the lowest filling of the orbitals, 2 runs (14 atoms, spin-polarised, light settings): 37 s (12 k-points) and 90 s (8 k-points) on 4 vCPUs (Intel Xeon).", "r²SCAN+U+rVV10 relaxation, 4 runs (14 atoms, spin-polarised): from 34 s (96 k-points, 11 steps) to 70 s (240 k-points, 4 steps) on 16 vCPUs, summing to 3.3 min.", "r²SCAN+U+rVV10 single point with band energies, 2 runs (14 atoms, 240 k-points, spin-polarised): 41 s (bands at 39 k-points) and 61 s (bands at 201 k-points) on 16 vCPUs (Intel Xeon).", "Together these used 3.4 vCPU-hours."]}}